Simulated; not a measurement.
{"formula": "Ag2Al2GeS6", "space_group": "C2/m", "property": "refractive index and optical absorption", "method": {"name": "r²SCAN by independent particles, moved to HSE06's gap, without excitons, local fields, phonons or spin–orbit coupling", "program": "dft", "known_error": "In our tests on 54 crystals with direct gaps over 1.2 eV, it missed the refractive index measured below the gap by 3% on average, while Abbe numbers were about a quarter too high, and absorption near the edge was often only half the measured."}, "notes": ["The onsets share the error of HSE06's gap. In our tests on 80 compounds of Cu or Ag, HSE06 missed the measured gap by 0.35 eV on average, and was usually too narrow.", "Coordinates of k are in the reciprocal axes of the conventional cell.", "The remaining notes are on the crystal's structure and ground state.", "r²SCAN puts Cu's and Ag's filled d levels too high, so such a compound's gap is typically 0.6 to 1.1 eV too narrow, and can close."], "structure": {"cell": {"a": 6.09, "b": 10.412, "c": 7.04, "beta": 91.56}, "sites": [["Ag", "4g", 0, 0.1602, 0], ["Al", "4h", 0, 0.3396, 0.5], ["Ge", "2c", 0, 0, 0.5], ["S", "4i", 0.3322, 0, 0.6902], ["S", "8j", 0.1578, 0.1677, 0.3129]], "relaxed_in": "r²SCAN", "starting_structure": "a calculated one from the Alexandria database"}, "values": {"refractive_index_at_long_wavelengths": 2.53, "electronic_permittivity": 6.39, "refractive_index_at_589_nm": 2.7, "refractive_index_at_589_nm_by_polarisation": {"along b": 2.68, "nearly perpendicular to the bc plane": 2.69, "at 10° from c": 2.74}, "birefringence_at_long_wavelengths": 0.064, "birefringence_at_589_nm": 0.055, "abbe_number": null, "onset_of_direct_absorption_at_1_per_μm_eV": 2.48, "onset_above_band_gap_eV": 0.36, "onset_of_direct_absorption_at_10_per_μm_eV": 3.1, "direct_absorption_at_589_nm_per_μm": 0, "efficiency_of_an_ideal_solar_cell_0.5_μm_thick_by_direct_absorption_percent": 10.9}, "ground_state": {"method": "r²SCAN", "program": "dft", "energy_above_hull_meV_per_atom": 98, "magnetic_order": "none"}, "notes_on_the_results": {"notes": ["Every transition is moved up by 0.60 eV, which makes the least direct gap 2.35 eV, as in HSE06. The band gap in HSE06 is 2.12 eV, and without phonons nothing is absorbed between the two.", "The transition across r²SCAN's least direct gap, at the zone-boundary point k = (0.5, 0.5, 0), is forbidden or nearly so: its Kane energy 2|p|²/m is under 0.01 eV. The first transition at that point whose mean Kane energy is 1 eV or more lies 2.07 eV higher.", "Some polarisation reaches 1 per μm at 2.36 eV, and at 2.77 eV all of them do, a spread of 0.41 eV. The first polarisation lies at 17° from a and the last at 40° from c, 69° apart.", "Up to 9 eV, the mean ε₂, smoothed by 0.1 eV, has peaks of 2.3 at 3.3 eV and 10 at 7.1 eV.", "The mean index rises by 0.1821 from 656 to 486 nm, for an Abbe number of 9.4, which doesn't count, since the crystal absorbs at or near those wavelengths.", "Sunlight (AM1.5G) offers 12.0 mA/cm² above the band gap of 2.12 eV, of which a film 500 nm thick on a mirror, with no reflection at its front, absorbs 6.5 by direct transitions. With only the radiative loss of a perfect absorber with that gap, a film's efficiency would be 10.9%."]}, "run_times": {"this_property": ["HSE06 single point with band energies (11 atoms, 48 k-points, bands at 7 k-points): 16 s on 16 vCPUs (AMD EPYC).", "r²SCAN single point with independent-particle optics (11 atoms, 72 k-points, 36-point k-mesh for the optics, 91 bands, k·p interpolation between the k-points): 43 s on 4 vCPUs (AMD EPYC).", "r²SCAN single point with independent-particle optics (11 atoms, 72 k-points, 1 k-point for the optics, 19 empty bands): 16 s on 4 vCPUs (AMD EPYC).", "Together these used 8.2 vCPU-minutes."]}}